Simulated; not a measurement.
{"formula": "SnS2", "space_group": "P-3m1", "property": "quasiparticle band gap", "method": {"name": "G₀W₀ from r²SCAN, without phonons or spin–orbit coupling, but for the values that name the coupling", "program": "dft", "known_error": "In our tests on 16 semiconductors with heavy atoms, none an oxide, G₀W₀ from r²SCAN missed the measured band gap by 0.2 eV on average without spin–orbit coupling, and by 0.13 with it."}, "notes": ["For the gap with spin–orbit coupling, each band edge is moved as the coupling moves it in r²SCAN.", "The DFT code gives the quasiparticle levels, and our own scripts extrapolate them in plane waves and k-points and interpolate them onto a denser mesh of k-points.", "Coordinates of k are in the reciprocal axes of the conventional cell."], "structure": {"cell": {"a": 3.661, "c": 5.965}, "sites": [["Sn", "1a", 0, 0, 0], ["S", "2d", "1/3", "2/3", 0.2455]], "relaxed_in": "r²SCAN+rVV10", "starting_structure": "a calculated one from the Materials Project"}, "values": {"band_gap_eV": 2.59, "gap_type": "indirect", "valence_top_at": "near k = (0.09, 0.09, 0)", "conduction_bottom_at": "near k = (0, 0.47, 0.31)", "least_direct_gap_eV": 2.98, "least_direct_gap_at": "near k = (0, 0.46, 0.24)", "numerical_error_eV": 0.07, "quasiparticle_weight_at_valence_top": 0.75, "quasiparticle_weight_at_conduction_bottom": 0.79, "gap_between_the_same_states_in_r²SCAN_eV": 1.82, "gap_between_the_same_states_with_bare_exchange_eV": 7.7, "band_gap_with_spin_orbit_eV": 2.59, "least_direct_gap_with_spin_orbit_eV": 2.99}, "measured": ["The measured band gap is 2.34 eV, an indirect gap, extrapolated to 0 K, by optical absorption, on a single crystal, taken here to be of the form with space group P-3m1 (Kudrynskyi et al., Advanced Functional Materials, 2020).", "A measured gap includes the effects of vibrations and of spin–orbit coupling, which usually narrow it, and an optical one is lower again by the exciton's binding. Where the gap is indirect, a value that isn't said to be direct or indirect may be the lowest direct gap.", "Measured: band gap 2.25 eV (2H polytype, hexagonal layered, single crystal, 300 K, FTIR optical absorption).", "Measured: band gap 2.21 eV (CdI2 type, indirect, optical absorption).", "Measured: band gap 2.3 eV (hexagonal).", "Measured: smallest direct gap 2.88 eV (CdI2 type (C6), direct transition, optical absorption).", "Measured: smallest direct gap 2.88 eV (CdI2 type, single crystal, forbidden direct transitions, optical absorption).", "Measured: smallest direct gap 2.88 eV (optical measurement)."], "ground_state": {"method": "r²SCAN+rVV10", "program": "dft", "energy_above_hull_meV_per_atom": 0, "band_gap_eV": 1.73, "band_gap_with_spin_orbit_eV": 1.73, "magnetic_order": "none"}, "notes_on_the_results": {"notes": ["G₀W₀ starts from r²SCAN without rVV10, whose gap on this structure is 1.75 eV.", "On 144 k-points, with the screening and the empty bands cut off at 100 eV, G₀W₀'s gap is an unconverged 2.48 eV. Extrapolating the mesh, from 64 and 144 points, changes that by +0.05 eV. Extrapolating the basis, by runs with harder PAW files and cutoffs of up to 400 eV on a coarser mesh, and by a remainder that is fitted to higher cutoffs in small cells, changes it by +0.06 eV. An edge lies between the mesh's points, where the correction is interpolated. The numerical error is about ±0.07 eV, mostly from the basis.", "Spin–orbit coupling changes r²SCAN's gap by under 0.02 eV."]}, "run_times": {"this_property": ["G₀W₀@r²SCAN quasiparticle energies with their ground state, 6 runs (3 atoms): from 5 s (9 k-points, 170 bands, 100 eV screening cutoff) to 2.4 min (9 k-points, 1,275 bands, 400 eV screening cutoff) on 4 vCPUs (AMD EPYC), summing to 5.2 min.", "r²SCAN+rVV10 single point with band energies, 2 runs (3 atoms, 196 k-points): 3 s (bands at 28 k-points) and 3 s (bands at 5 k-points) on 4 vCPUs (AMD EPYC).", "r²SCAN single point, 2 runs (3 atoms): 2 s (196 k-points) and 5 s (700 k-points) on 4 vCPUs (AMD EPYC).", "r²SCAN single point with band energies, 4 runs (3 atoms, 196 k-points): from 2 s (bands at 15 k-points) to 4 s (bands at 32 k-points) on 4 vCPUs, summing to 12 s.", "r²SCAN+SOC single point with band energies (3 atoms, 196 k-points, with a search for the band edges): 29 s on 4 vCPUs (AMD EPYC).", "Together these used 24 vCPU-minutes."]}}